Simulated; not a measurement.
{"formula": "K2FeO3", "space_group": "C2/c", "property": "altermagnetism and spin splitting", "method": {"name": "r²SCAN+U (U = 2.5 eV on Fe)", "program": "dft", "known_error": "Its classing of a given order agreed with a second analysis for all 137 antiferromagnets in our tests, so it is as sure as the calculated order and structure."}, "notes": ["The remaining notes are on the crystal's structure and ground state.", "In our tests on oxides, the gap in r²SCAN with a U missed measured ones by 0.5 eV on average, and was about as often too wide as too narrow.", "r²SCAN+U can choose the wrong magnetic order, or give one to a crystal that really has none."], "structure": {"cell": {"a": 9.822, "b": 7.094, "c": 5.26, "beta": 91.3}, "sites": [["K", "8f", 0.1584, 0.1456, 0.2296], ["Fe", "4e", 0, 0.5808, 0.25], ["O", "4e", 0, 0.8331, 0.25], ["O", "8f", 0.1234, 0.4611, 0.4966]], "relaxed_in": "r²SCAN+U (U = 2.5 eV on Fe)", "starting_structure": "a calculated one from the Alexandria database"}, "values": {"is_altermagnet": false, "largest_spin_moment_within_a_sphere_μB": 3.12}, "ground_state": {"method": "r²SCAN+U", "program": "dft", "energy_above_hull_meV_per_atom": 13, "magnetic_order": "antiferromagnetic"}, "notes_on_the_results": {"notes": ["In the calculated order, spins are opposed in all of the Fe–Fe pairs at 2.87 Å. The real crystal's pattern can be another.", "It isn't an altermagnet, since an inversion takes one spin's atoms to the other's, which makes the two spins' bands the same at every k-point. None of the orders that were searched is one."]}}